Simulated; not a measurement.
{"formula": "CrNi6Sn", "space_group": "P4/mmm", "property": "magnetic moments under pressure", "method": {"name": "r²SCAN, from cells of slightly less and more volume with the shape and atoms relaxed, at 0 K", "program": "dft", "known_error": "In our tests of r²SCAN on three strongly magnetic metals, the net moment's fall with pressure was within 12% of the measured one in two of them, but three times too small in YFe₂, and in 29 crystals whose d ln m/d ln V was 1 or more, another meta-GGA found no magnetic order in half, and typically differed by a factor of two in the rest."}, "notes": ["The values leave out spin–orbit coupling.", "The remaining notes are on the crystal's structure and ground state.", "r²SCAN puts the magnetic metals Cr, Fe and Co too low in energy beside many of their compounds, so one that has been made can seem unstable, most of all where that element is among its competing phases.", "r²SCAN can give a metal moments that are too large, or that the real one lacks, and can choose the wrong order."], "values": {"log_moment_slope_with_log_volume": 1.9, "hydrostatic_bulk_modulus_GPa": 191}, "structure": {"cell": {"a": 3.616, "c": 7.183}, "sites": [["Cr", "1a", 0, 0, 0], ["Ni", "1c", 0.5, 0.5, 0], ["Ni", "1d", 0.5, 0.5, 0.5], ["Ni", "4i", 0, 0.5, 0.2357], ["Sn", "1b", 0, 0, 0.5]], "relaxed_in": "r²SCAN", "starting_structure": "a calculated one, made by putting other elements into a structure from the Materials Project or the Crystallography Open Database and relaxing it with the learned potential PET-OMat"}, "ground_state": {"method": "r²SCAN", "program": "dft", "energy_above_hull_meV_per_atom": 30, "magnetic_order": "ferromagnetic"}, "notes_on_the_results": {"notes": ["With 2% less and more volume (steps of 0.02 in ln V), and the shape and atoms relaxed, in the same magnetic order, the pressure changes by +4.03 and −3.62 GPa, which is a bulk modulus of 191 GPa. Each 1% of volume changes a by 0.32% and c by 0.35%.", "The integral of the spin density's size, which is 0.44 μB per atom, changes by −3.39% when squeezed and by +4.21% when stretched, so d ln m/d ln V is 1.90. The net moment changes by +0.019 and −0.049 μB per formula unit."]}, "run_times": {"this_property": ["r²SCAN relaxation in a fixed cell, 7 runs (8 atoms, 968 k-points, spin-polarised): from 12 s (1 step) to 25 s (3 steps) on 16 vCPUs (AMD EPYC), summing to 2.0 min."]}}